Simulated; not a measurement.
{"formula": "CaFeC", "space_group": "P4/nmm", "property": "magnetic moments under pressure", "method": {"name": "r²SCAN+rVV10, from cells of slightly less and more volume with the shape and atoms relaxed, at 0 K", "program": "dft", "known_error": "In our tests of r²SCAN on three strongly magnetic metals, the net moment's fall with pressure was within 12% of the measured one in two of them, but three times too small in YFe₂, and in 29 crystals whose d ln m/d ln V was 1 or more, another meta-GGA found no magnetic order in half, and typically differed by a factor of two in the rest."}, "notes": ["Its molecules, chains or layers are only weakly bound to one another, so the modulus, and any slope per GPa, is rough.", "The remaining notes are on the crystal's structure and ground state.", "r²SCAN puts the magnetic metals Cr, Fe and Co too low in energy beside many of their compounds, so one that has been made can seem unstable, most of all where that element is among its competing phases.", "r²SCAN+rVV10 can give a metal moments that are too large, or that the real one lacks, and can choose the wrong order."], "values": {"log_moment_slope_with_log_volume": 3.56, "hydrostatic_bulk_modulus_GPa": 60.8}, "structure": {"origin_choice": 2, "cell": {"a": 3.456, "c": 8.039}, "sites": [["Ca", "2c", 0.25, 0.25, 0.294], ["Fe", "2a", 0.75, 0.25, 0], ["C", "2c", 0.25, 0.25, 0.8939]], "relaxed_in": "r²SCAN+rVV10", "starting_structure": "a calculated one from the Open Quantum Materials Database"}, "ground_state": {"method": "r²SCAN+rVV10", "program": "dft", "energy_above_hull_meV_per_atom": 167, "magnetic_order": "antiferromagnetic"}, "notes_on_the_results": {"notes": ["With 2% less and more volume (steps of 0.02 in ln V), and the shape and atoms relaxed, in the same magnetic order, the pressure changes by +1.26 and −1.17 GPa, which is a bulk modulus of 60.8 GPa. Each 1% of volume changes a by 0.24% and c by 0.52%.", "The integral of the spin density's size, which is 0.48 μB per atom, changes by −7.41% when squeezed and by +6.81% when stretched, so d ln m/d ln V is 3.56."]}, "run_times": {"this_property": ["r²SCAN+rVV10 relaxation in a fixed cell, 7 runs (6 atoms, 968 k-points, spin-polarised): from 9 s (1 step) to 58 s (4 steps) on 16 vCPUs, summing to 3.0 min."]}}